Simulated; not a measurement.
{"film": "amorphous In–Zn oxide (In:Zn = 1:2)", "defect": "one H in an oxygen vacancy", "method": "Plane-wave PAW DFT in VASP 6.6.1, with the potentials In_d, Ga_d_GW, Zn, O and H, at 450 eV, in a periodic amorphous cell of about 72 metal atoms, made self-consistent at the one k-point (¼, ¼, ¼). Each run begins with a rough one in PBEsol, which in a charged cell gives a BRMIX warning, as it starts from neutral atoms. Every run is a single point at a structure that r²SCAN relaxed in our DFT code, in a cell that a learned potential had quenched. A defect's structure is a minimum from a search about one site. It needn't be the lowest there, nor its charge the stable one. The cell has one defect for about 100 O, and a uniform background cancels any charge. Its O are matched to the perfect film's by the least movement, which also names any vacant site, and a distance from the defect is from the nearest of that site and its H. r²SCAN and LAK are meta-GGAs, and HSE06 is a screened hybrid. A shift is a core electron's binding energy, as XPS sees it, less its element's mean in the perfect cell. An initial-state shift has no hole, and is that of the depth of r²SCAN's 1s level, for the metals too. A shift with the hole comes from the cost in total energy of taking an electron from one atom's O 1s, In 3d, Ga 2p or Zn 2p shell and out of the cell, while the valence electrons relax, without spin, and the atoms and the other core electrons are held. That cost less the 1s level's depth is set against its mean over eight O, or two atoms of that metal, drawn at random from the perfect cell, and the difference is added to the initial-state shift. A defect's cell is aligned with the perfect one on the levels of the half of the atoms that lie furthest from the defect. The atoms described are any hydroxyl's O, the nearest metal to any H on metal and, where electrons are trapped, the nearby metal or pair of metals whose spheres gain most s electrons in r²SCAN. Beside an H, those must also match the metals that hold the electrons in our DFT code. If that leaves no O or no metal, the most changed one is added, which is that within 4 Å whose 1s level the defect moves most, up or down. In, Ga and Zn count as bonded to O within 2.65, 2.35 and 2.5 Å, and to H within 2.45, 2.2 and 2.25, and H to O within 1.3.", "film's_making": "The film is modelled by 7 cubic, periodic and stoichiometric cells of 156 atoms, with no surface and no hydrogen of their own. A learned potential cooled each from a melt, at 10 K/ps from 1,900 to 700 K, at no pressure. 1 more of this film's cells was dropped for beginning to crystallise. r²SCAN relaxed the cells to zero pressure, though a cube keeps a shear stress of about 1 GPa, and aged them: it put a vacancy (neutral, and +2) or a proton at each O, or a hydride beside each metal atom, relaxed, undid that and relaxed again, and kept any form that was over 0.04 eV lower with no O–O or metal–metal bond. A wider search can still find lower ones. A sputtered or ALD film isn't made so, and its structure may differ.", "known_errors": "An initial-state shift can have the wrong sign beside a defect: in our first 450 or so defects, r²SCAN's hole added 0.4 to 1.0 eV at a hydroxyl, and took 0.3 to 1.0 eV from a metal with trapped electrons, 0.2 ± 0.1 from a hydride's metal and 0.1 ± 0.2 from an O beside a vacancy. Beside a charged defect that was alone, with no free carriers, the shifts would be roughly 0.2 eV higher for each positive charge and lower for each negative one, which can be 100% of them, and that isn't added. The few drawn atoms leave the zero of the shifts with a hole unsure by about 0.04 eV, or 8% of a shift of 0.5 eV. In five defects' cells, a cutoff of 600 eV or four k-points moved r²SCAN's shifts by at most 0.01 eV, or 2% of their mean size. Between gases, such shifts were within about 5% of those of PySCF with all electrons, though each metal had only two or three gases. No larger cell was tried, and no second code has repeated a film.", "lab_check": "Against hydroxyls' measured O 1s shifts in eight crystalline hydroxides and oxyhydroxides, r²SCAN's were 14% (0.16 eV) off on average, mostly too small, which passes our bar of 25%. LAK's and HSE06's were 12% off. In amorphous InGaZnO₄, ZnGa₂O₄ and ZnAl₂O₄, seven separations of O 1s from a metal's line, less the same in that metal's own oxide, were 92% (0.23 eV) off in r²SCAN, which misses that bar, though the sources themselves scatter by 0.1 to 0.3 eV. The shifts of metal–metal bonds in GaSe and InSe had the right sign and were 33% too small, but are too few for a test. No shift at a vacancy or a hydride was checked.", "series": "XPS shifts: single H atoms in oxygen vacancies in amorphous In–Zn oxide (In:Zn = 1:2)", "cell": {"name": "cell 6, site 146, from a later search", "atoms_with_no_defect": "In24 Zn48 O84", "side_Å": 12.61, "film's_density_g/cm³": 6.17}, "charge": "−1", "hydrogen_is": "H on metal", "metals_about_the_vacant_site_in_the_perfect_film": "In2Zn2", "atoms_within_4_Å_of_the_defect_or_described_below,_by_their_numbers_in_this_cell,_xyz_in_Å": "the vacant site: 0.30 0.44 -0.77; H 155: 0.00 0.00 0.00; Zn 31: 0.75 -1.51 0.52; Zn 60: -0.83 0.88 -2.21; In 4: -1.66 0.25 0.90; In 19: 1.50 1.70 -1.55; O 92: -1.28 -1.82 1.23; O 136: 2.08 -0.50 1.61; O 128: -2.21 1.42 -0.86; O 111: -0.58 1.25 2.47; O 103: 0.56 -2.60 -1.10; O 143: 1.77 2.69 0.37; Zn 71: 0.54 -1.69 -2.83; O 115: -1.25 -0.98 -2.92; In 14: 1.59 1.42 2.21; O 75: 3.55 1.13 -0.84; Zn 56: -1.12 -3.33 0.01; Zn 55: 3.65 -0.32 0.40; O 86: 2.22 1.84 -3.60; O 93: -0.12 4.16 -1.04; O 138: 2.50 -1.44 -3.16; O 81: -1.20 1.43 -4.09; O 148: 1.04 -3.07 1.98; Zn 40: -0.62 -2.61 2.92; O 90: 3.29 -2.27 0.12", "about_this_form": ["In r²SCAN this form's highest filled level lies over the conduction edge or within 0.3 eV of it, so in a larger cell the band may take its electrons.", "Its H is bonded as at charge +1, and metals nearby trap the two further electrons. Except in Ga-rich films with no In, such forms nearly always lie over their site's form at +1 in HSE06, even with the Fermi level at the conduction edge."], "atoms": [{"line": "O 1s of atom 148", "is": "the most changed O within 4 Å", "neighbours_(and_how_many_O_each_metal_has)": "Zn at 1.90 Å (4 O), Zn at 1.92 Å (4 O), Zn at 1.96 Å (4 O), Zn at 2.16 Å (4 O)", "from_the_defect_Å": 3.8, "in_the_perfect_film": "Zn at 1.87 Å (4 O), Zn at 1.87 Å (4 O), Zn at 1.91 Å (4 O)", "moved_from_there_Å": 0.09, "initial-state_shift_in_r²SCAN_eV": -0.04, "of_which_the_change_from_the_perfect_film_eV": 0.35, "shift_with_the_hole_eV": {"r²SCAN": 0.06, "LAK": 0.03, "HSE06": 0.02}}, {"line": "Zn 2p of atom 31", "is": "the nearest metal to an H on metal", "neighbours": "O at 1.97, 2.00, 2.16 and 2.17 Å; H at 1.76 Å; nearest metal Zn at 2.66 Å", "from_the_defect_Å": 1.76, "in_the_perfect_film": "O at 1.96, 1.98, 2.03 and 2.08 Å; nearest metal Zn at 2.77 Å", "moved_from_there_Å": 0.44, "initial-state_shift_in_r²SCAN_eV": 0.15, "of_which_the_change_from_the_perfect_film_eV": 0.37, "shift_with_the_hole_eV": {"r²SCAN": -0.07, "LAK": -0.1, "HSE06": -0.12}}, {"line": "In 3d of atom 19", "is": "a metal with a share of the trapped electrons", "neighbours": "O at 2.18, 2.18 and 2.24 Å; nearest metal Zn at 2.56 Å", "from_the_defect_Å": 1.91, "in_the_perfect_film": "O at 2.10, 2.10, 2.12, 2.16 and 2.26 Å; nearest metal Zn at 2.99 Å", "moved_from_there_Å": 0.44, "s_electrons_gained_in_r²SCAN": 0.23, "initial-state_shift_in_r²SCAN_eV": 0.12, "of_which_the_change_from_the_perfect_film_eV": 0.23, "shift_with_the_hole_eV": {"r²SCAN": -0.44, "LAK": -0.45, "HSE06": -0.49}}, {"line": "Zn 2p of atom 60", "is": "a metal with a share of the trapped electrons", "neighbours": "O at 1.98, 2.01 and 2.04 Å; nearest metal In at 2.56 Å", "from_the_defect_Å": 1.89, "in_the_perfect_film": "O at 1.94, 1.95, 1.99 and 2.02 Å; nearest metal Zn at 2.94 Å", "moved_from_there_Å": 0.22, "s_electrons_gained_in_r²SCAN": 0.05, "initial-state_shift_in_r²SCAN_eV": 0.47, "of_which_the_change_from_the_perfect_film_eV": 0.36, "shift_with_the_hole_eV": {"r²SCAN": -0.16, "LAK": -0.24, "HSE06": -0.22}}], "other_atoms_within_4_Å": {"columns": "the atom (and its neighbours), its distance from the defect in Å, its initial-state shift in r²SCAN, and the change in that from the perfect film, in eV", "rows": ["In 4 (4 O and 1 H, was 5 O) 1.91 0.09 -0.05", "O 92 (InZn3) 2.54 -0.45 -0.29", "O 136 (InZn3) 2.68 -0.06 -0.04", "O 128 (In2Zn2) 2.70 0.34 0.02", "O 111 (In3Zn, was In3) 2.83 -0.25 -0.10", "O 103 (InZn3) 2.88 -0.29 0.05", "O 143 (In3Zn) 2.92 -0.14 -0.14", "Zn 71 (4 O) 2.98 0.12 0.11", "O 115 (Zn4) 3.01 0.22 -0.04", "In 14 (6 O) 3.07 -0.39 -0.12", "O 75 (InZn3) 3.32 0.10 0.05", "Zn 56 (5 O) 3.51 -0.17 0.08", "Zn 55 (4 O) 3.62 -0.03 -0.02", "O 86 (InZn2) 3.70 -0.36 -0.35", "O 93 (In3) 3.75 -0.53 -0.05", "O 138 (InZn3) 3.76 0.31 0.06", "O 81 (InZn3) 3.77 -0.24 -0.25", "Zn 40 (4 O) 3.96 -0.05 -0.02", "O 90 (InZn3) 4.00 -0.19 -0.04"]}, "initial-state_shifts_in_r²SCAN_of_the_cell's_83_O": {"mean_change_from_the_perfect_film_of_the_14_within_4_Å_eV": -0.05, "greatest_eV": {"here": 0.64, "at_the_same_sites_in_the_perfect_film": 0.61}, "number_over_+0.8_eV": {"here": 0, "at_the_same_sites_in_the_perfect_film": 0}}, "rough_addition_to_the_shifts_beside_the_defect_if_it_were_alone,_with_no_background_or_free_carriers,_as_a_point_charge_in_the_film's_calculated_static_permittivity_eV": -0.19, "mean_seconds_for_one_hole_on_16_vCPUs,_with_the_last_two_starting_from_r²SCAN's_orbitals": {"the start in PBEsol": 322, "r²SCAN": 396, "LAK": 442, "HSE06": 2014}, "run_times": ["r²SCAN ground state, with core levels and field gradients, in VASP, 2 runs (156 atoms): 397 to 668 s each on 16 vCPUs (AMD EPYC).", "single points with a core hole in r²SCAN, then LAK, then HSE06, in VASP, 4 runs (156 atoms): 2,551 to 4,230 s each on 16 vCPUs (AMD EPYC, Intel Xeon).", "LAK ground state, with core levels and field gradients, in VASP (156 atoms): 617 s on 16 vCPUs (Intel Xeon).", "HSE06 ground state, with core levels and field gradients, in VASP (156 atoms): 2,249 s on 16 vCPUs (AMD EPYC)."]}